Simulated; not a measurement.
{"formula": "KNaSi2O5", "space_group": "P2_1/c", "property": "effective masses", "method": {"name": "r²SCAN without spin–orbit coupling or phonons, as the bare bands' conductivity masses, averaged over each edge's carriers at 300 K", "program": "The DFT code and BoltzTraP2 26.3.1", "known_error": "We have no test on bands as narrow as its holes', whose masses depend strongly on the functional, and whose real carriers often hop as small polarons, while in our tests the electrons' masses of 12 semiconductors were 8% off HSE06's."}, "notes": ["A carrier's mass is the harmonic mean over directions.", "The distance to the next band is the least at one k-point, among the states within 0.1 eV of the edge.", "The remaining notes are on the crystal's structure and ground state.", "The gap in r²SCAN is typically 20 to 30% too narrow, by our tests."], "structure": {"cell": {"a": 4.842, "b": 13.576, "c": 7.419, "beta": 91.31}, "sites": [["K", "4e", 0.2001, 0.2009, 0.2868], ["Na", "4e", 0.277, 0.5939, 0.9749], ["Si", "4e", 0.1951, 0.0488, 0.7824], ["Si", "4e", 0.2983, 0.6305, 0.5138], ["O", "4e", 0.1297, 0.5694, 0.6683], ["O", "4e", 0.2197, 0.7416, 0.4913], ["O", "4e", 0.2495, 0.0743, 0.5793], ["O", "4e", 0.2518, 0.5695, 0.3213], ["O", "4e", 0.3731, 0.1146, 0.9305]], "relaxed_in": "r²SCAN", "starting_structure": "a measured one from the Crystallography Open Database"}, "values": {"electron_mass_mₑ": 0.48, "electron_masses_by_direction_mₑ": {"normal to the bc plane": 0.48, "along c": 0.48, "along b": 0.49}, "electron_density_of_states_mass_mₑ": 0.48, "effective_density_of_conduction_states_at_300_K_per_cm3": 8.4e+18, "conduction_bottom_at": "Γ", "distance_to_the_next_conduction_band_eV": 0.81, "hole_mass_mₑ": 6.9, "hole_masses_by_direction_mₑ": {"at 4° from the normal to the ab plane": 3.4, "along b": 14, "at 4° from a": 16}, "hole_density_of_states_mass_mₑ": 7.3, "effective_density_of_valence_states_at_300_K_per_cm3": 4.9e+20, "valence_top_at": "Γ", "distance_to_the_next_valence_band_eV": 0.0}, "ground_state": {"method": "r²SCAN", "program": "dft", "energy_above_hull_meV_per_atom": 0, "magnetic_order": "none"}, "run_times": {"this_property": ["r²SCAN single point with band energies, 6 runs (36 atoms, 20 k-points): from 16 s (bands at 35 k-points) to 62 s (bands at 320 k-points) on 16 vCPUs (AMD EPYC), summing to 4.0 min.", "BoltzTraP2, band interpolation and Boltzmann transport (36 atoms, 14 bands, 546 irreducible k-points): 17 s on 4 vCPUs (Intel Xeon).", "Together these used 65 vCPU-minutes."]}}